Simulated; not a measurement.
{"formula": "Sr4PdCu3", "space_group": "Pmm2", "property": "electric field gradients and quadrupole couplings", "method": {"name": "r²SCAN", "program": "our DFT code", "known_error": "In our tests on 74 crystals, 83 quadrupole couplings of various elements lay typically 10% from the measured ones, and within 25% four times in five, though small ones can be far off."}, "notes": ["The gradients are for atoms at rest. Vzz is the tensor's principal value of largest size. A coupling is the size of eQVzz/h, for the isotope's tabulated quadrupole moment Q (Stone, IAEA, INDC(NDS)-0833, 2021). A site's number counts its element's sites in the structure's order.", "The gradient at Pd is what is left of large parts that cancel. In our repeats of gradients over 0.3 × 10²¹ V/m² that passed our other checks, our DFT code's and VASP's sizes differed by over a quarter at 3 of 36 sites of Pd and 12 of 55 of Pt."], "caution": "Some of these results are doubtful; see the notes after them.", "values": {"sites": {"Sr1": {"Vzz_1e21_V_per_m2": 1.48, "asymmetry": 0.69, "isotope": "87Sr", "quadrupole_coupling_size_MHz": 10.9, "highest_NQR_line_MHz": 1.74}, "Sr2": {"Vzz_1e21_V_per_m2": -1.86, "asymmetry": 0.26, "isotope": "87Sr", "quadrupole_coupling_size_MHz": 13.8, "highest_NQR_line_MHz": 2.28}, "Sr3": {"Vzz_1e21_V_per_m2": -3.01, "asymmetry": 0.68, "isotope": "87Sr", "quadrupole_coupling_size_MHz": 22.2, "highest_NQR_line_MHz": 3.56}, "Sr4": {"Vzz_1e21_V_per_m2": 3.89, "asymmetry": 0.84, "isotope": "87Sr", "quadrupole_coupling_size_MHz": 28.7, "highest_NQR_line_MHz": 4.49}, "Pd": {"Vzz_1e21_V_per_m2": 5.75, "asymmetry": 0.55, "isotope": "105Pd", "quadrupole_coupling_size_MHz": 91.8, "highest_NQR_line_MHz": 26.2}, "Cu1": {"Vzz_1e21_V_per_m2": 4.26, "asymmetry": 0.67, "Vzz_axis": "along a", "isotope": "63Cu", "quadrupole_coupling_size_MHz": 22.6, "highest_NQR_line_MHz": 12.1}, "Cu2": {"Vzz_1e21_V_per_m2": 3.11, "asymmetry": 0.98, "isotope": "63Cu", "quadrupole_coupling_size_MHz": 16.6, "highest_NQR_line_MHz": 9.52}, "Cu3": {"Vzz_1e21_V_per_m2": -3.38, "asymmetry": 0.71, "Vzz_axis": "along b", "isotope": "63Cu", "quadrupole_coupling_size_MHz": 18.0, "highest_NQR_line_MHz": 9.71}}}, "structure": {"cell": {"a": 4.395, "b": 4.408, "c": 11.588}, "sites": [["Sr", "1a", 0, 0, 0], ["Sr", "1b", 0, 0.5, 0.2828], ["Sr", "1c", 0.5, 0, 0.5093], ["Sr", "1d", 0.5, 0.5, 0.782], ["Pd", "1a", 0, 0, 0.7049], ["Cu", "1b", 0, 0.5, 0.5847], ["Cu", "1c", 0.5, 0, 0.1916], ["Cu", "1d", 0.5, 0.5, 0.0922]], "relaxed_in": "r²SCAN", "starting_structure": "a calculated one from the Alexandria database"}, "ground_state": {"method": "r²SCAN", "program": "our DFT code", "energy_above_hull_meV_per_atom": 26, "magnetic_order": "none"}, "notes_on_the_results": {"notes": ["By Löwdin's projections, Cu1's d orbitals hold 9.78 electrons, and dxy + dx²−y² − (dxz + dyz)/2 − dz² is 0.00, with z along the axis of Vzz; Cu2's d orbitals hold 9.79 electrons, and dxy + dx²−y² − (dxz + dyz)/2 − dz² is 0.00, with z along the axis of Vzz; Cu3's d orbitals hold 9.79 electrons, and dxy + dx²−y² − (dxz + dyz)/2 − dz² is +0.01, with z along the axis of Vzz. These counts move charge from anions to cations, so they compare only between sites with like neighbours, and to about 0.03 electron. A positive imbalance makes Vzz more positive, but uneven p orbitals, which aren't counted, often outweigh it.", "At Sr1, Sr2, Sr3, Sr4 and Pd, a coarser mesh of k-points may change the gradient by up to a quarter, or by 0.04 × 10²¹ V/m² where it is small.", "Where the asymmetry is near 1, Vzz's sign and axis say little."]}, "run_times": {"this_property": ["Our DFT code, r²SCAN single point with electric field gradients, 2 runs (8 atoms): 33 s (800 k-points) and 58 s (1,690 k-points) on 16 vCPUs (AMD EPYC).", "Our DFT code, r²SCAN single point (8 atoms, 384 k-points): 69 s on 4 vCPUs (AMD EPYC).", "Together these used 29 vCPU-minutes."]}}